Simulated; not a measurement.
{"formula": "GaAlSb2", "space_group": "I-42d", "property": "point defect", "of": {"defect": "Fe on Ga's site"}, "method": {"name": "r²SCAN+rVV10 supercell at one k-point, searched from several starting structures in PBEsol, corrected for its size, and set against HSE06's band edges", "program": "VASP 6.6.1, with our DFT code for the band edges and the permittivity, and pydefect 0.10.1 for the correction", "known_error": "Twenty-nine levels of Ti to Cu, nearly all in tetrahedral semiconductors, were 0.2 eV from measured ones on average, but both in gaps of over 3.5 eV were 0.8 too high; formation energies were 0.5 eV off for Schottky and Frenkel pairs, nearly all in halides, and a like calculation of neutral oxygen vacancies was 0.8 eV off."}, "notes": ["Charges from +1 to −3 were calculated, in a supercell of 48 atoms whose images lie 11.5 Å apart. There, at one mean-value k-point, away from Γ, VASP relaxed 23 defect structures with PBEsol, and then, with r²SCAN+rVV10, the best at each charge that the defect held. A relaxation stops, often at its first step in the second functional, once it is predicted to gain under 4 meV more in the first or 8 meV in the second, and that gain is counted. One that runs out of steps may have up to 50 meV left. The size correction (after Kumagai and Oba) uses a static permittivity of 13.4 to 13.5 by axis.", "The remaining notes are on the crystal's structure and ground state.", "Without spin–orbit coupling, a narrow gap in r²SCAN+rVV10 of a compound of Sb, Te, Hg or Tl can be too wide as well as too narrow.", "With spin–orbit coupling a gap in r²SCAN+rVV10 is usually too narrow, so it needn't be nearer the real one than the gap without."], "caution": "Some of these results are doubtful; see the notes after them.", "values": {"host_band_gap_eV": 1.42, "stable_charges": [0, -1, -2], "transition_levels": [{"charges": "0/-1", "above_valence_band_eV": 0.5, "below_conduction_band_eV": 0.91}, {"charges": "-1/-2", "above_valence_band_eV": 1.25, "below_conduction_band_eV": 0.17}], "formation_energy_with_fermi_level_at_valence_band_top_eV": {"+1": 2.0, "0": 1.36, "-1": 1.87, "-2": 3.12}, "formation_energy_with_fermi_level_in_mid_gap_eV": 1.16, "growth_for_these_energies": {"favours_the_defect": "most", "chemical_potentials_from_elements_at_0_K_eV": {"Fe": -0.09, "Ga": -0.41}, "in_equilibrium_with": ["elemental Sb", "solid AlSb from the Materials Project", "solid Fe₃Al from our own calculations"]}, "unpaired_electrons": {"0": 5, "-1": 4, "-2": 3}, "capture_of_a_carrier": {"charge_before": 0, "captures": "electron", "zero_phonon_line_eV": 0.91, "relaxation_energy_eV": 0.07, "mean_phonon_energy_meV": null, "huang_rhys_factor": null, "classical_barrier_to_nonradiative_capture_eV": null, "emission_peak_if_radiative_eV": 0.85, "emission_width_at_300_K_eV": 0.14}}, "structure": {"cell": {"a": 6.141, "c": 12.228}, "sites": [["Ga", "4a", 0, 0, 0], ["Al", "4b", 0, 0, 0.5], ["Sb", "8d", 0.2476, 0.25, 0.125]], "relaxed_in": "r²SCAN+rVV10", "starting_structure": "a calculated one from the Alexandria database"}, "ground_state": {"method": "r²SCAN+rVV10", "program": "our DFT code", "energy_above_hull_meV_per_atom": 3, "magnetic_order": "none"}, "notes_on_the_results": {"notes": ["Aligned by the mean electrostatic potential, HSE06's valence-band top lies 0.17 eV below r²SCAN+rVV10's, and its conduction-band bottom 0.16 eV above r²SCAN+rVV10's, whose gap is 1.08 eV with the supercell's settings. These values leave out spin–orbit coupling, which narrows the ground state's gap by 0.21 eV. Unless it is said below, a deep level stays put while those edges move, so its depth changes by that edge's shift.", "At a charge of −1, with four unpaired electrons and 94% of the atoms' spin on one Fe, it has 4 Sb at 2.60 Å, where Ga had 4 Sb at 2.65 Å. At a charge of −2, with three unpaired electrons and 95% of the atoms' spin on one Fe, it has 4 Sb at 2.55 Å, where Ga had 4 Sb at 2.65 Å. At a charge of 0, with five unpaired electrons and 85% of the atoms' spin on one Fe, it has 4 Sb at 2.61 Å, where Ga had 4 Sb at 2.65 Å.", "These energies put the crystal 3 meV per atom above its competing phases of other formulas, which is within the functional's error, so it is taken as level with them, which narrows the chemical potentials' range or fixes them.", "At a charge of 0 the defect can capture an electron from the conduction-band bottom, which frees 0.91 eV. The atoms then move, by 1.1 amu^½ Å in mass-weighted distance, and give 0.07 eV to phonons, so the emission peaks at 0.85 eV. Of that relaxation, 0.02 eV is the correction for the cell's size, mostly for the ions' polarisation beyond it. The motion and its forces are only those within the cell. They relax too little within the cell for the phonons' energy to be told from noise, but by a classical estimate the band is 0.14 eV wide at half its height at 300 K. As it came, that energy is 29 meV, for a Huang–Rhys factor of 2.3, which is only for information. The two states' parabolas cross 2.7 eV up, which is the classical barrier to capture without light. Any error in HSE06's gap passes into these energies. This isn't the light of a transition within Fe's own d or f shells, which wasn't calculated. With so little relaxation the barrier can't be told from noise either. In our tests in GaN, this method's emission peaks were 0.15 to 0.9 eV too low.", "Where Fe has a partly filled d or f shell, its levels are less sure, since r²SCAN misplaces such a shell. That near the conduction-band bottom, and at so high a charge, (−1/−2) may not lie in the gap at all, given the error of the correction for the cell's size.", "At a charge of +1, where it isn't stable, the last carriers may be the band's own, which only so small a cell holds near the defect. Only the nearest neighbours are listed, so longer bonds may be left out."]}, "run_times": {"this_property": ["Our DFT code, r²SCAN single point, 2 runs (8 atoms): 7 s (36 k-points) and 7 s (200 k-points) on 4 vCPUs (AMD EPYC).", "Our DFT code, r²SCAN single point with band energies, 3 runs (8 atoms): from 7 s (75 k-points, bands at 4 k-points) to 10 s (36 k-points, bands at 49 k-points) on 4 vCPUs (AMD EPYC), summing to 25 s.", "Our DFT code, HSE06 single point with band energies (8 atoms, 75 k-points, bands at 5 k-points): 89 s on 16 vCPUs (AMD EPYC).", "Our DFT code, r²SCAN DFPT Γ-point phonons, permittivity and Born charges with their ground state (8 atoms, 5×5×5 k-mesh, 9×9×9 k-mesh for the density and further k-points of its own for the field's response): 80 s on 16 vCPUs (AMD EPYC).", "pydefect, finite-size charge corrections, 27 runs: 2 to 3 s each on 4 vCPUs, summing to 59 s.", "Its runs, timed or not, include those on the perfect crystal, and any on an element, but not those behind its hull of competing phases."]}}